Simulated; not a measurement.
{"material": "amorphous Si₂N₂O", "defect": "Nb in place of Si", "method": "These results are calculated by density functional theory, in the hybrid HSE06 unless a key names another functional. The film is modelled by 6 periodic cells, with no surface, which were chosen from 32 for a low energy, a wide gap and few dangling bonds. First the learned potential PET-MAD-S 1.6 quenched 1 from the melt at about 60 K/ps, with springs to keep hot anions from pairing; learned NEP potentials quenched 5 from the melt at about 4 K/ps and a chosen density, with springs against gas molecules, and the learned PET-MAD-S 1.6 annealed those. r²SCAN then aged each by keeping whichever of over 100 local disturbances lowered it, and r²SCAN+rVV10 relaxed it to zero stress. Plain r²SCAN then relaxed its atoms once more. Each site is a random Si atom of a cell. The film only relaxes about the defect, and isn't melted or annealed with it, so an impurity that was there during growth may be bonded otherwise. Our plane-wave PAW DFT code relaxed each charge at fixed volume and spin, first in r²SCAN (500 eV) from distorted starts and from the neighbouring charges' structures, and then in HSE06 (450 eV) from the best of those, at the k-point (¼, ¼, ¼), with Γ too for the band edges. Spin–orbit coupling and zero-point motion are left out. Charged cells have Kumagai and Oba's correction, and vertical levels that of Gake et al., both in our own code, with the film's dielectric constants from perturbation theory in r²SCAN, at Γ in one to three of its cells.", "known_error": "In our tests, mostly on vacancies, H and main-group guests in oxides and nitrides, a site's thermodynamic level in HSE06 moved by 0.05 eV in VASP at the same structures (root mean square), by 0.2 in a cell four times as large, and by 0.2 with 60% more starts, which moved a mean of six sites by 0.1. Most hardly moved, and a few by 1 eV or more. Those starts moved HSE06's vertical levels by 0.4 eV, and formation energies in both HSE06 and r²SCAN by 0.2, apart from two sites in Si₃N₄. Where we compared them, HSE06's gaps of such cells lay from about 1.5 eV under measured ones (SiO₂ and AlN) to about 1 over (Nb₂O₅), so whether a level near an edge is in a real film's gap isn't settled.", "check_against_measurements": "We found no measured level of an identified defect in an amorphous nitride. In HSE06, eleven vertical levels in amorphous oxides were 0.9 eV from measured absorption, photoemission and detrapping energies (root mean square), which misses our bar of 0.6, though an absorption also has the attraction that these leave out. The error in a change was 1.2 eV, against 2.1 for predicting none. HSE06's thermodynamic levels in two silicate glasses failed against redox potentials in melts: under 80% of pairs were in order, and changes were worse than predicting none. A melt compensates each charge and these cells don't, and the errors follow the defect's charge, by about 1 eV for each unit.", "definitions": "A level is the Fermi level at which two relaxed charges are equal in energy, whatever barrier lies between them. A vertical level keeps the atoms of its first charge, and has no attraction between electron and hole. Each method's edges are its own highest filled and lowest empty levels of the same cell with nothing added. They can be tail states, and they and the film's own traps can lie on the miscoordinated atoms that a fast quench leaves. U is the level at which a charge gains an electron less that at which it loses one. It is given only at sites where every carrier is on or beside the defect, and the spin on the Nb changes in both steps with no bond between anions made or broken, so its mean needn't be the difference of the mean levels. A carrier counts as spread if under about half of it lies in a sphere of 15 atoms' volume. So small a cell can't hold a shallow, hydrogen-like state. A state with no unpaired electron is spin-restricted. Each method has its own state of each charge, which is the lowest that it found, except that one with a spread carrier has to be 0.7 eV lower to count, and one with a carrier trapped elsewhere 0.5 eV. Charges that weren't tried can be lower, as the film itself can trap further carriers. A bond is any contact within 0.45 Å of the covalent radii's sum that no third atom bridges at over 80°. Formation energies have the Fermi level at the method's own valence edge, and exchange atoms with bcc Nb and Si. They leave out what the glass itself gained, where undoing the defect shows a gain. If the Nb held all the change, its formal valence would be the charge plus 4. An atom's spin or share is that in its Voronoi cell.", "charges_tried": ["+1", "0", "−1"], "site": "5 of 6", "place_angstrom": [5.09, 9.05, 4.19], "bonds_of_the_Si_that_was_there_in_r2scan": "O at 1.65, N at 1.72, N at 1.78, N at 1.80 Å", "the_host_cells_atoms_by_number_of_bonds_in_r2scan": {"N": {"2": 1, "3": 41, "4": 2}, "O": {"2": 22}, "Si": {"4": 43, "5": 1}}, "structure_before_relaxing_made_from_the_r2scan_host": {"lattice_angstrom": [[11.337, 0.254, -0.166], [0.25, 10.984, -0.148], [-0.163, -0.148, 10.613]], "positions_angstrom": {"N1": [8.77, 9.13, 2.86], "N2": [8.17, 6.69, 4.06], "N3": [2.21, 6.44, 2.21], "N4": [10.74, 3.15, 1.56], "N5": [10.92, 9.67, 0.27], "N6": [0.51, 2.91, 10.1], "N7": [9.17, 7.46, 9.51], "N8": [11.46, 5.09, 3.51], "N9": [9.17, 4.62, 10.14], "N10": [5.64, 9.97, 2.73], "N11": [2.77, 4.83, 10.33], "N12": [8.68, 7.69, 6.68], "N13": [3.48, 1.18, 2.65], "N14": [6.34, 8.63, 5.38], "N15": [10.79, 10.63, 2.88], "N16": [7.32, 0.22, 6.13], "N17": [9.13, 4.55, 5.44], "N18": [8.39, 0.29, 0.86], "N19": [7.36, 4.24, 8.06], "N20": [2.13, 9.41, 2.17], "N21": [6.39, 2.25, 1.66], "N22": [6.63, 4.73, 0.22], "N23": [3.69, 10.61, 0.24], "N24": [2.83, 3.4, 8.26], "N25": [6.66, 5.74, 5.85], "N26": [4.66, 9.15, 8.93], "N27": [-0.02, 8.02, 7.86], "N28": [7.24, 9.33, 8.19], "N29": [7.6, 2.59, 5.81], "N30": [10.2, 1.32, 5.37], "N31": [10.31, 1.21, 9.96], "N32": [4.44, 4.2, 2.03], "N33": [9.78, 2.94, 7.61], "N34": [3.45, 2.3, 0.21], "N35": [5.73, 0.41, 10.11], "N36": [-0.3, 5.66, 1.09], "N37": [4.19, 8.08, 0.94], "N38": [4.15, 10.43, 4.59], "N39": [1.0, 0.55, 1.45], "N40": [5.65, 1.64, 4.31], "N41": [7.08, 4.03, 3.27], "N42": [8.21, 1.09, 3.54], "N43": [3.41, 0.74, 8.56], "N44": [2.04, 3.66, 2.07], "O45": [8.64, 6.83, 1.38], "O46": [0.62, 1.98, 3.82], "O47": [2.84, 9.79, 6.75], "O48": [6.75, 6.8, 8.35], "O49": [4.02, 7.91, 3.65], "O50": [6.67, 9.06, 0.22], "O51": [5.06, 2.29, 6.97], "O52": [0.52, 1.46, 7.72], "O53": [2.27, 8.54, 9.3], "O54": [2.73, 1.44, 6.12], "O55": [5.36, 10.58, 6.89], "O56": [0.43, 7.13, 10.02], "O57": [11.25, 7.84, 2.88], "O58": [0.29, 3.57, 5.98], "O59": [11.05, 6.5, 5.73], "O60": [10.46, 8.98, 5.14], "O61": [1.41, 10.69, 4.75], "O62": [4.72, 5.31, 7.98], "O63": [9.66, 9.9, 8.8], "O64": [2.25, 6.2, 8.05], "O65": [7.69, 2.3, 9.94], "O66": [6.42, 7.59, 2.35], "Si67": [3.5, 2.73, 1.89], "Si68": [10.39, 7.86, 6.36], "Si69": [8.01, 7.57, 2.63], "Si70": [0.58, 3.35, 2.93], "Si71": [7.11, 1.43, 0.35], "Si72": [10.76, 5.04, 5.11], "Si73": [2.3, 3.22, 9.9], "Si74": [8.93, 10.81, 2.35], "Si75": [6.29, 5.47, 7.53], "Si76": [9.74, 10.73, 10.17], "Si77": [7.59, 3.95, 9.79], "Si78": [2.58, -0.01, 1.77], "Si79": [4.69, 0.44, 3.59], "Si80": [3.08, 7.94, 2.29], "Si81": [6.16, 4.05, 1.64], "Si82": [10.33, 8.99, 3.55], "Si83": [6.17, 1.63, 5.98], "Si84": [8.44, 3.68, 6.85], "Si85": [0.15, 1.75, 0.7], "Si86": [1.32, 7.36, 8.69], "Si87": [10.75, 4.36, 0.34], "Si88": [8.49, 1.17, 5.27], "Si89": [0.49, 6.15, 2.53], "Si90": [9.52, 6.41, 0.11], "Si91": [6.78, 9.85, 6.6], "Si92": [10.94, 2.48, 6.42], "Si93": [6.19, 9.74, 9.46], "Si94": [2.82, 10.85, 5.51], "Si95": [10.83, 2.22, 8.73], "Si96": [7.42, 7.27, 5.51], "Si97": [6.92, 2.29, 3.3], "Si98": [4.01, 0.77, 10.15], "Si99": [7.69, 5.04, 4.53], "Si100": [-0.05, 0.58, 4.32], "Si101": [3.54, 8.89, 10.19], "Si102": [3.5, 2.04, 7.45], "Si103": [8.02, 7.8, 8.29], "Si104": [0.59, 9.96, 1.65], "Si105": [10.56, 8.5, 9.36], "Si106": [3.0, 5.06, 1.48], "Si107": [4.04, 10.19, 7.76], "Si108": [3.27, 5.05, 8.63], "Si109": [5.71, 8.76, 1.49], "Nb110": [5.09, 9.05, 4.19]}}, "gap_in_hse06_ev": 4.71, "gap_in_r2scan_ev": 3.81, "levels": [{"charges": "+1/0", "above_valence_edge_in_hse06_ev": 1.56, "below_conduction_edge_in_hse06_ev": 3.15, "above_valence_edge_in_r2scan_ev": 1.1}, {"charges": "0/−1", "above_valence_edge_in_hse06_ev": 3.5, "below_conduction_edge_in_hse06_ev": 1.21, "above_valence_edge_in_r2scan_ev": 2.96}], "vertical_levels": [{"from_charge": "+1", "to_charge": "0", "above_valence_edge_in_hse06_ev": 2.37, "below_conduction_edge_in_hse06_ev": 2.34}, {"from_charge": "0", "to_charge": "+1", "above_valence_edge_in_hse06_ev": 0.76, "below_conduction_edge_in_hse06_ev": 3.95}, {"from_charge": "0", "to_charge": "−1", "above_valence_edge_in_hse06_ev": 4.34, "below_conduction_edge_in_hse06_ev": 0.37}, {"from_charge": "−1", "to_charge": "0", "above_valence_edge_in_hse06_ev": 2.64, "below_conduction_edge_in_hse06_ev": 2.07}], "u_by_charge_in_hse06_ev": {"0": 1.94}, "states_in_hse06": [{"charge": "+1", "unpaired_electrons": 0, "lowest_of_the_charges_tried_at_fermi_levels": "below 1.56 eV", "formation_energy_in_r2scan_ev": -0.01, "correction_included_in_hse06_ev": 0.45, "bonds_of_the_added_Nb": "O at 1.85, N at 1.90, N at 1.98, N at 2.02, O at 2.26 Å", "unpaired_electrons_tried_in_either_method": [0], "starts": {"HSE06": 1, "r²SCAN": 6}, "largest_force_ev_per_angstrom": 0.011, "relaxed_positions_of_atoms_that_moved_over_0.15_angstrom": {"N10": [5.61, 10.11, 2.62], "N12": [8.79, 7.6, 6.77], "N14": [6.58, 8.61, 5.52], "O45": [8.42, 6.85, 1.37], "O49": [3.8, 7.77, 3.61], "O66": [6.33, 7.81, 2.58], "Si80": [2.96, 7.91, 2.18], "Si96": [7.57, 7.21, 5.62], "Nb110": [5.16, 8.9, 4.17]}}, {"charge": "0", "unpaired_electrons": 1, "carriers": "on or beside the defect", "lowest_of_the_charges_tried_at_fermi_levels": "above 1.56 eV and below 3.50 eV", "formation_energy_in_r2scan_ev": 1.09, "bonds_of_the_added_Nb": "O at 1.89, N at 1.98, N at 2.02, N at 2.06, O at 2.44 Å", "atoms_with_most_spin": [{"atom": "Nb110", "spin": 0.8}], "unpaired_electrons_tried_in_either_method": [1], "starts": {"HSE06": 1, "r²SCAN": 8}, "largest_force_ev_per_angstrom": 0.01, "relaxed_positions_of_atoms_that_moved_over_0.15_angstrom": {"N10": [5.62, 10.08, 2.63], "N12": [8.84, 7.55, 6.79], "N14": [6.68, 8.63, 5.55], "O49": [3.77, 7.77, 3.6], "O66": [6.38, 7.69, 2.5], "Si91": [6.92, 9.89, 6.69], "Si96": [7.61, 7.22, 5.61], "Nb110": [5.15, 8.88, 4.24]}}, {"charge": "−1", "unpaired_electrons": 2, "carriers": "on or beside the defect", "lowest_of_the_charges_tried_at_fermi_levels": "above 3.50 eV", "formation_energy_in_r2scan_ev": 4.05, "correction_included_in_hse06_ev": 0.11, "bonds_of_the_added_Nb": "O at 1.99, N at 2.07, N at 2.07, N at 2.12, O at 2.39 Å", "atoms_with_most_spin": [{"atom": "Nb110", "spin": 1.48}], "other_minima": [{"uncorrected_energy_over_this_in_hse06_ev": 0.28, "unpaired_electrons": 0}], "unpaired_electrons_tried_in_either_method": [0, 2], "starts": {"HSE06": 2, "r²SCAN": 14}, "largest_force_ev_per_angstrom": 0.026, "relaxed_positions_of_atoms_that_moved_over_0.15_angstrom": {"N3": [2.14, 6.42, 2.07], "N10": [5.69, 10.16, 2.56], "N12": [8.87, 7.5, 6.82], "N14": [6.76, 8.61, 5.58], "N38": [4.05, 10.53, 4.5], "O49": [3.66, 7.78, 3.69], "Si91": [6.92, 9.88, 6.68], "Si96": [7.65, 7.21, 5.62], "Nb110": [5.24, 8.87, 4.18]}}]}